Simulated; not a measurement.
{"material": "amorphous Hf₅₂Ta₂₇Al₂₁ oxide", "family": "amorphous high-κ oxides", "design": {"base": "Hf", "second": "Ta", "second_percent": 27, "third": "Al", "third_percent": 21, "fourth": null, "fourth_percent": 0, "nitrogen": 0}, "nominal_atomic_percent": {"Al": 6.93, "Hf": 17.16, "O": 67.0, "Ta": 8.91}, "method": "One cell of this glass, which learned potentials quenched from the melt and DFT then relaxed. One cell's values scatter about the glass's. Springs kept the hot anions from pairing. So fast a quench leaves more disorder than a real glass has, and the composition may really crystallise or unmix. VASP then calculated the cells in r²SCAN+rVV10 at one k-point, without spin. A cell counts as relaxed if no force is over 0.15 eV/Å. A learned potential proposes how the ions follow a strain or a field, and directions in which it slides are pinned. That can leave one cell's modulus a fifth too high. The moduli are Voigt's averages, an upper bound. Neighbours are counted within 1.32 times the cation's usual distance to its three nearest anions, and their means are over the cations. The mean bond length averages each kind of bond's median. The formation energy is from the elements' crystals and molecules, whose runs had their own cutoff and k-meshes, with no correction. The electrons' responses are plain r²SCAN's. The spectrum is of independent electrons on a finer mesh, with the empty bands raised by HSE06's shift. Tauc's line is fitted where α is 30,000 to 200,000 per cm, and no gap is given where it ends well below the cells' lowest transitions. The index is at 633 nm, from ε∞ in a finite field, with that spectrum's dispersion.", "check_against_measurements": {"summary": "Against measurements on dense films and bulk glasses of oxides and oxynitrides, this method's mean error, and its root-mean-square error in a change, were: density 1% low and 5% (45 cases); Young's modulus 18% low and 21% (29 cases); index 1% high and 3% (34 cases); dielectric constant κ 3% low and 37% (76 cases); Tauc gap 13% low and 23% (31 cases, and 1 with no value). Over amorphous materials of all sorts, they were 1% high and 2% for 50 bond lengths, and 1% high and 13% for 53 coordination numbers. No formation energy or thermal conductivity was compared.", "properties": {"density": {"bar": "met", "least_change_taken_as_resolved": "12%"}, "Young's modulus": {"bar": "missed, with an error in a change of 21% (23% among films), against a bar of 11% and 64% for predicting no change", "least_change_taken_as_resolved": "26%"}, "refractive index": {"bar": "missed, with an error in a change of 4.1% among films, against a bar of 3.5% and 19% for predicting no change", "least_change_taken_as_resolved": "7%"}, "dielectric constant κ": {"bar": "missed, with an error in a change of 37% (45% among films), against a bar of 15% and 90% for predicting no change", "least_change_taken_as_resolved": "57%"}, "Tauc gap": {"bar": "missed, with an error in a change of 23%, against a bar of 9% and 39% for predicting no change", "least_change_taken_as_resolved": "26%"}, "mean bond length": {"bar": "missed, with an error in a change of 2.7% among films, against a bar of 2% and 22% for predicting no change", "least_change_taken_as_resolved": "4%"}, "mean coordination number": {"bar": "missed, with an error in a change of 13% (15% among films), against a bar of 10% and 69% for predicting no change", "least_change_taken_as_resolved": "17%"}}}, "atoms_in_the_cell": {"Al": 7, "Hf": 17, "O": 67, "Ta": 9}, "density_g_per_cm3": 7.703, "youngs_modulus_gpa": 126.895, "mean_coordination": 5.758, "mean_bond_length_angstrom": 2.017, "formation_energy_ev_per_atom": -3.391, "static_dielectric_constant": 15.59, "refractive_index": 2.002, "tauc_gap_ev": 4.899, "bulk_modulus_gpa": 74.896, "shear_modulus_gpa": 52.108, "electronic_dielectric_constant": 3.884, "hse06_gap_between_levels_at_gamma_ev": 4.492, "failures": [], "structure_from_the_learned_potential": {"cubic_cell_side_angstrom": 10.871, "positions_angstrom": {"Al": [[6.655, 10.745, 7.159], [8.298, 4.207, 8.6], [3.456, 5.355, 1.795], [6.404, 5.434, 1.861], [10.051, 5.957, 7.449], [1.475, 2.42, 7.165], [9.684, 1.086, 7.831]], "Hf": [[7.957, 3.688, 5.67], [8.722, 6.63, 10.426], [5.214, 10.599, 0.683], [5.036, 2.898, 7.133], [7.415, 2.014, 2.217], [10.383, 2.284, 10.522], [2.507, 8.485, 2.863], [0.545, 9.816, 5.569], [2.839, 5.07, 7.62], [8.817, 7.215, 4.837], [4.136, 7.229, 10.495], [6.74, 1.736, 9.461], [4.742, 3.001, 3.635], [8.535, 9.842, 9.827], [10.004, 10.674, 2.008], [6.329, 10.013, 3.914], [0.97, 5.4, 10.261]], "O": [[2.148, 9.93, 4.342], [10.626, 0.374, 3.977], [5.017, 7.033, 8.728], [5.501, 0.993, 7.844], [1.704, 5.276, 1.334], [3.044, 5.059, 9.708], [5.946, 6.723, 6.151], [7.553, 8.063, 9.623], [5.97, 3.443, 5.246], [7.829, 5.845, 1.016], [6.547, 9.063, 7.429], [6.019, 6.267, 3.357], [10.6, 6.601, 0.525], [7.348, 8.469, 4.475], [3.187, 1.65, 3.27], [0.677, 1.022, 0.961], [7.426, 5.679, 9.009], [2.945, 2.932, 8.084], [10.744, 6.242, 5.784], [9.879, 5.275, 9.313], [6.233, 1.651, 0.593], [10.089, 8.357, 9.211], [1.509, 4.063, 6.353], [7.28, 0.211, 5.544], [3.858, 2.362, 5.544], [9.208, 2.097, 6.32], [3.784, 4.946, 3.574], [3.324, 1.133, 10.766], [0.948, 6.286, 8.199], [1.469, 6.904, 3.606], [8.147, 5.345, 4.81], [5.075, 2.988, 9.471], [1.373, 8.821, 7.116], [10.17, 3.978, 0.989], [6.361, 3.744, 2.44], [8.2, 0.072, 3.154], [8.496, 2.846, 9.748], [5.849, 1.283, 3.225], [6.068, 9.563, 2.02], [1.606, 9.925, 9.752], [9.076, 9.439, 0.791], [3.312, 7.216, 1.613], [10.239, 8.666, 4.628], [4.706, 10.563, 5.103], [9.621, 6.46, 3.073], [1.34, 3.31, 10.298], [8.663, 7.107, 7.035], [9.209, 4.454, 7.123], [0.951, 9.474, 1.736], [2.115, 7.339, 10.093], [4.355, 9.162, 10.497], [6.705, 10.609, 10.125], [1.696, 0.94, 6.163], [7.999, 0.484, 8.184], [5.017, 5.749, 0.806], [0.128, 2.217, 8.271], [0.62, 4.334, 3.64], [7.037, 3.206, 7.67], [4.663, 4.801, 7.26], [3.391, 10.161, 1.816], [8.484, 2.489, 4.014], [4.158, 8.101, 4.121], [2.97, 6.178, 5.819], [9.964, 0.444, 9.596], [3.71, 3.581, 1.205], [9.928, 10.712, 6.544], [9.122, 1.45, 1.177]], "Ta": [[6.7, 7.263, 7.877], [9.015, 0.824, 4.915], [3.157, 0.676, 4.833], [1.024, 8.337, 8.861], [10.74, 5.356, 2.134], [4.792, 6.484, 4.694], [2.033, 10.657, 0.558], [3.372, 3.067, 10.331], [1.325, 5.534, 4.909]]}}, "structure_relaxed_by_dft": {"cubic_cell_side_angstrom": 10.849, "positions_angstrom": {"Al": [[6.65, 10.756, 7.121], [8.301, 4.245, 8.603], [3.469, 5.335, 1.854], [6.398, 5.43, 1.958], [10.036, 5.963, 7.466], [1.518, 2.432, 7.138], [9.686, 1.135, 7.812]], "Hf": [[7.966, 3.673, 5.66], [8.717, 6.641, 10.485], [5.205, 10.564, 0.638], [5.034, 2.934, 7.066], [7.409, 2.023, 2.204], [10.388, 2.3, 10.505], [2.507, 8.397, 2.891], [0.551, 9.793, 5.602], [2.833, 5.148, 7.588], [8.755, 7.205, 4.875], [4.148, 7.153, 10.478], [6.727, 1.79, 9.422], [4.705, 2.948, 3.609], [8.48, 9.829, 9.696], [9.986, 10.67, 1.969], [6.34, 10.019, 3.851], [0.963, 5.337, 10.286]], "O": [[2.131, 9.859, 4.347], [10.62, 0.329, 3.963], [4.937, 6.893, 8.634], [5.488, 1.049, 7.752], [1.764, 5.236, 1.309], [3.07, 5.032, 9.679], [6.013, 6.852, 6.176], [7.472, 8.028, 9.734], [6.012, 3.279, 5.209], [7.822, 5.838, 1.098], [6.659, 9.107, 7.566], [5.88, 6.14, 3.484], [10.63, 6.674, 0.536], [7.346, 8.472, 4.408], [3.178, 1.566, 3.23], [0.681, 1.03, 0.952], [7.397, 5.69, 9.04], [2.997, 3.012, 8.018], [10.672, 6.211, 5.773], [9.843, 5.302, 9.322], [6.233, 1.667, 0.57], [10.032, 8.319, 9.179], [1.517, 4.068, 6.329], [7.289, 0.189, 5.51], [3.863, 2.294, 5.506], [9.237, 2.118, 6.292], [3.653, 4.851, 3.65], [3.37, 1.111, 10.758], [0.945, 6.231, 8.188], [1.334, 6.775, 3.434], [8.069, 5.345, 4.811], [5.084, 3.062, 9.391], [1.389, 8.813, 7.154], [10.29, 4.1, 0.857], [6.347, 3.725, 2.467], [8.204, 0.093, 3.117], [8.491, 2.865, 9.716], [5.833, 1.244, 3.172], [6.08, 9.528, 1.967], [1.587, 9.896, 9.769], [9.053, 9.497, 0.702], [3.317, 7.187, 1.598], [10.223, 8.614, 4.705], [4.709, 10.462, 5.067], [9.548, 6.469, 3.09], [1.416, 3.249, 10.272], [8.634, 7.106, 7.073], [9.21, 4.46, 7.125], [0.933, 9.467, 1.767], [2.134, 7.297, 10.064], [4.407, 9.08, 10.438], [6.676, 10.629, 10.048], [1.705, 0.931, 6.161], [7.977, 0.582, 8.138], [5.035, 5.715, 0.86], [0.174, 2.241, 8.251], [0.491, 4.287, 3.628], [7.004, 3.308, 7.646], [4.513, 4.866, 6.649], [3.399, 10.043, 1.808], [8.484, 2.485, 3.995], [4.01, 7.908, 4.201], [2.742, 6.336, 5.843], [9.928, 0.471, 9.56], [3.754, 3.547, 1.246], [9.902, 10.706, 6.551], [9.141, 1.534, 1.192]], "Ta": [[6.708, 7.263, 7.94], [9.02, 0.818, 4.897], [3.158, 0.615, 4.816], [1.013, 8.303, 8.881], [10.767, 5.465, 2.167], [4.719, 6.334, 4.897], [2.03, 10.617, 0.594], [3.405, 3.06, 10.341], [1.256, 5.479, 4.897]]}}, "run_times": ["melt and quench on the learned potential PET-MAD-S 1.6 (with VASP's single points, to correct its pressure), 6 runs (100 to 103 atoms): 6,365 to 7,003 s each on 4 vCPUs (AMD EPYC).", "r²SCAN+rVV10 relaxation in VASP, 6 runs (100 to 103 atoms): 386 to 1,543 s each on 16 vCPUs (AMD EPYC, Intel Xeon).", "r²SCAN response to a field in VASP, 4 runs (100 to 103 atoms): 962 to 2,536 s each on 16 vCPUs (AMD EPYC, Intel Xeon).", "r²SCAN+rVV10 force constants in VASP, 4 runs (100 to 103 atoms): 822 to 907 s each on 16 vCPUs (AMD EPYC).", "r²SCAN+rVV10 elastic constants in VASP, 6 runs (100 to 103 atoms): 959 to 1,941 s each on 16 vCPUs (AMD EPYC, Intel Xeon).", "HSE06 levels in VASP, 4 runs (100 to 103 atoms): 135 to 316 s each on 16 vCPUs (AMD EPYC, Intel Xeon).", "r²SCAN optical spectrum in VASP, 4 runs (100 to 103 atoms): 510 to 762 s each on 16 vCPUs (AMD EPYC, Intel Xeon)."]}